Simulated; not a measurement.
{"formula": "LiGaSiF6", "space_group": "P312", "property": "refractive index and optical absorption", "method": {"name": "r²SCAN by independent particles, moved to HSE06's gap, without excitons, local fields, phonons or spin–orbit coupling", "program": "dft", "known_error": "In our tests on 54 crystals with direct gaps over 1.2 eV, it missed the refractive index measured below the gap by 3% on average, while Abbe numbers were about a quarter too high, and absorption near the edge was often only half the measured."}, "notes": ["The onsets rest on HSE06's gap, which is too narrow in such halides, and leave out excitons, which lower a real edge and so take back part of that error. In our tests on five, that gap lay from 1.5 eV under the measured edge of absorption to 0.3 above it.", "The remaining notes are on the crystal's structure and ground state.", "The gap of a halide in r²SCAN is typically 25 to 35% too narrow, by our tests."], "values": {"refractive_index_at_long_wavelengths": 1.5, "electronic_permittivity": 2.25, "refractive_index_at_589_nm": 1.52, "refractive_index_at_589_nm_by_polarisation": {"across c": 1.52, "along c": 1.51}, "birefringence_at_long_wavelengths": 0.003, "birefringence_at_589_nm": 0.007, "abbe_number": 37, "onset_of_direct_absorption_at_1_per_μm_eV": 6.08, "onset_above_band_gap_eV": 0.21, "onset_of_direct_absorption_at_10_per_μm_eV": 6.09, "direct_absorption_at_589_nm_per_μm": 0, "efficiency_of_an_ideal_solar_cell_0.5_μm_thick_by_direct_absorption_percent": 0.0}, "structure": {"cell": {"a": 4.981, "c": 5.63}, "sites": [["Li", "1a", 0, 0, 0], ["Ga", "1d", "1/3", "2/3", 0.5], ["Si", "1e", "2/3", "1/3", 0], ["F", "6l", 0.3797, 0.0621, 0.8273]], "relaxed_in": "r²SCAN", "starting_structure": "a calculated one from the Alexandria database"}, "ground_state": {"method": "r²SCAN", "program": "dft", "energy_above_hull_meV_per_atom": 73, "magnetic_order": "none"}, "notes_on_the_results": {"notes": ["Every transition is moved up by 0.82 eV, which makes the least direct gap 6.08 eV, as in HSE06. The band gap in HSE06 is 5.87 eV, and without phonons nothing is absorbed between the two.", "The transition across r²SCAN's least direct gap, at M, is allowed: its Kane energy 2|p|²/m is 2.50 eV, as a mean over polarisations (3.7 across c and 0.00 along c).", "Some polarisation reaches 1 per μm at 6.08 eV, and at 6.30 eV all of them do, a spread of 0.22 eV. By axis, it is first reached at 6.08 eV across c and 6.30 eV along c.", "Up to 13 eV, the mean ε₂, smoothed by 0.1 eV, has 6 peaks, of which the lowest in energy and the most prominent are 2.6 at 6.7 eV, 3.0 at 7.5 eV, 2.5 at 8.3 eV and 1.1 at 10.5 eV."]}, "run_times": {"this_property": ["HSE06 single point with band energies (9 atoms, 4×4×4 k-mesh, bands at 1 k-point): 15 s on 16 vCPUs (Intel Xeon).", "r²SCAN single point with independent-particle optics (9 atoms, 150 k-points, 75-point k-mesh for the optics, 58 bands, k·p interpolation between the k-points): 33 s on 4 vCPUs (Intel Xeon).", "r²SCAN single point with independent-particle optics (9 atoms, 150 k-points, 1 k-point for the optics, 18 empty bands): 21 s on 4 vCPUs (Intel Xeon).", "Together these used 7.6 vCPU-minutes."]}}